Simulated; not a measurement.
{"formula": "NbMn4Al", "space_group": "F-43m", "property": "Bader charges", "method": {"name": "r²SCAN, with Bader's analysis of the density", "program": "our DFT code", "known_error": "In our tests on over 100 crystals, our DFT code's and VASP's mean charges of an element differed by 0.01 e in the median, and by about 0.3 e at most, in perchlorates, where our DFT code's match a calculation with all the electrons."}, "notes": ["A Bader charge is not an oxidation state: in a salt it's usually smaller, and in an alloy it also counts how the atoms share the space.", "Our own script averages the atoms' charges, and gives any maximum of the density on a bond between two like atoms of a non-metal or metalloid to those atoms.", "Electrons between the atoms, as in an electride, count as an atom's unless the density has a maximum there.", "The remaining notes are on the crystal's structure and ground state.", "r²SCAN can give a metal moments that are too large, or that the real one lacks, and can choose the wrong order."], "caution": "The crystal's structure or ground state is in some doubt; see the notes after the results.", "values": {"mean_charges_e": {"Nb": 0.75, "Mn": -0.4, "Al": 0.83}, "mean_basin_volumes_Å3": {"Nb": 15.5, "Mn": 13.5, "Al": 11.2}}, "structure": {"cell": {"a": 6.858}, "sites": [["Nb", "4a", 0, 0, 0], ["Mn", "16e", 0.6236, 0.6236, 0.6236], ["Al", "4c", 0.25, 0.25, 0.25]], "relaxed_in": "r²SCAN", "starting_structure": "a calculated one from the Alexandria database"}, "ground_state": {"method": "r²SCAN", "program": "our DFT code", "energy_above_hull_meV_per_atom": 86, "magnetic_order": "antiferromagnetic"}, "notes_on_the_results": {"notes": ["The remaining notes are on the crystal's structure and ground state.", "In its magnetic order, a distortion strains the crystal by up to 0.6% and shifts atoms by up to 0.04 Å, which is averaged out in the structure that is given."]}, "run_times": {"this_property": ["Our DFT code, r²SCAN single point with Bader charges (12 atoms, 490 k-points, spin-polarised): 27 s on 16 vCPUs (AMD EPYC)."]}}